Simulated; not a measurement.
{"material": "amorphous SiO₂/largely crystalline HfO₂ with an oxide layer of 75% Zr and 25% Y", "family": "dipole layers between amorphous silica and largely crystalline hafnia", "design": {"dopant": "Y", "codopant": "Zr", "share": 75}, "added_cations_1e14_per_cm2": {"Y": 1.81, "Zr": 5.44}, "method": "Learned potentials made this structure. NEP89 quenched the two films, and PET-MAD relaxed them, and then, with every mass set to 25 u, melted the middle of the stack at 5000 K, held it at 3200 K for 4.5 ps, cooled it to 1400 K in 9 ps and then to 100 K, and relaxed it. r²SCAN at 500 eV (PAW, Γ point, dipole correction) then relaxed it for up to 12 steps, towards 0.12 eV/Å. Atoms tagged 0 stayed where the potentials put them, and those tagged 2 moved as one body. The undoped stacks' and crystalline oxides' values were calculated beforehand in the DFT code, with the same PAW files. A threshold shift is the vacuum step of a blank, which is the same stack with a layer of HfO₂, less this stack's.", "check_against_measurements": "This method missed its check: for six elements, differences between mean shifts were 0.32 V off, where 0.25 was allowed and predicting no change gives 0.44. That supports a large change's direction, and not its size. The other quantities are unchecked. Measured with Y alone, in other stacks: −0.14 V for 0.1 nm of its oxide, and −0.22 V for 0.7 nm (Zheng et al., IEEE Transactions on Electron Devices, 2022). No measured shift was compared for Zr.", "limits": "There is no silicon channel, gate metal or fixed charge, and the layer was put at the interface by hand. The potentials have no explicit long-range electrostatics. PET-MAD's energies favour large dipoles more than r²SCAN's do, so it probably exaggerates differences between layers. The slab's free faces can set its gap. The melt's height is fixed by an assumed volume for each oxide, which the added thickness mostly repeats.", "note": "This is one small glass. Its step scatters from glass to glass by 0.6 to 1.2 V, depending on the layer, so only the mean of many is a prediction. A state's shares are as the DFT code divides it among the atoms, and another division would give other shares.", "zero_of_the_shifts": "The blank only adds HfO₂ to HfO₂, which should shift nothing, yet its vacuum step lies 0.26 ± 0.05 V from that of the stack with no layer, for an unknown cause. So the zero of these shifts is unsure by about that much, and those from the blank were mostly more negative than the measured ones. This layer's mean shift is negative from the blank and positive from the stack with no layer, so the calculation doesn't show which way it moves a threshold.", "threshold_shift_of_all_cells_V": {"mean": -0.12, "standard_error": 0.061, "cells": 127, "mean_from_the_stack_with_no_layer": 0.141}, "r2SCAN": {"vacuum_step_hafnia_less_silica_eV": -1.425, "slab_gap_eV": 3.955, "highest_filled_state_shares": {"O": 0.94, "Si": 0.04, "Hf": 0.0, "Zr": 0.0, "Y": 0.02}, "lowest_empty_state_shares": {"O": 0.36, "Si": 0.01, "Hf": 0.29, "Zr": 0.34, "Y": 0.01}, "threshold_shift_V": 0.135, "largest_force_left_eV_per_angstrom": 0.108, "dopants": {"Y": {"effective_coordination_number": 5.79, "oxygen_bond_angstrom": 2.269, "share_of_its_oxygens_on_Si": 0.46, "share_of_its_oxygens_on_Hf": 0.46}, "Zr": {"effective_coordination_number": 4.84, "oxygen_bond_angstrom": 2.059, "share_of_its_oxygens_on_Si": 0.58, "share_of_its_oxygens_on_Hf": 0.33}}, "Si_O_Si_bridges": 38, "oxygens_on_one_Si": 19, "O_O_bonds": 0}, "structure_from_the_learned_potentials": {"cell_angstrom": [10.5, 10.5, 29.0], "elements": "O O O Si O Si Si Si Si O O O Si O O Si O O Si O Si O O Si O Si O Si O Si O O O O O Si O O Si O Si O O O O O O Si O O O O O O O Si O Si Si Si Si O Si O O O O O Si O O O O Hf O Hf Hf O O O O O O O O O Hf Hf O O O Hf O Hf O O O O Hf O Hf O O O Hf O Hf Hf O O O O Hf Hf Hf O Hf Hf O Hf O O O Hf Hf Hf O O O Hf O Hf O O O O O O O O Hf O O O Zr O O O O O Zr O O O Zr O O O Zr O Zr O Zr Y O O Y", "tags": "10100111100101111100001100001000111111010101001000010001111010110101010022122122122221112121112222212211211121221221111211112212122111212111122211111111111111111111111", "positions_angstrom": [[2.94, 5.351, 10.048], [8.64, 5.703, 7.464], [3.2, 7.907, 10.477], [5.654, 4.928, 6.654], [6.681, 10.021, 8.764], [5.894, 0.87, 8.975], [3.521, 2.408, 15.834], [2.715, 6.517, 11.203], [1.684, 4.818, 9.194], [6.353, 4.644, 8.101], [8.553, 8.902, 7.346], [4.885, 4.396, 18.446], [1.719, 0.686, 8.445], [6.614, 2.6, 14.064], [3.691, 8.481, 14.366], [8.485, 1.012, 10.716], [4.594, 1.212, 9.879], [9.308, 3.855, 12.414], [2.967, 1.622, 5.876], [2.766, 3.223, 5.565], [8.082, 9.222, 8.843], [2.188, 3.916, 7.934], [8.647, 0.701, 12.263], [0.409, 2.486, 10.641], [8.873, 7.211, 5.317], [7.969, 4.474, 8.311], [9.904, 9.843, 5.305], [2.728, 4.519, 6.519], [8.814, 6.341, 12.333], [0.227, 0.651, 5.846], [0.451, 7.987, 6.686], [4.494, 1.259, 5.383], [6.814, 4.657, 12.296], [8.04, 7.888, 9.67], [8.275, 4.763, 9.976], [2.347, 8.484, 9.217], [9.357, 2.259, 10.236], [5.66, 0.262, 15.062], [8.563, 2.838, 5.923], [1.338, 1.547, 9.724], [8.208, 5.837, 5.893], [6.851, 1.477, 10.389], [2.876, 1.287, 7.47], [5.026, 2.897, 12.023], [8.455, 3.114, 7.537], [5.592, 3.574, 5.789], [3.646, 6.267, 12.504], [9.53, 8.482, 6.132], [0.432, 0.506, 7.462], [6.58, 5.996, 5.846], [1.726, 0.815, 5.184], [2.711, 10.011, 8.958], [4.114, 5.325, 6.78], [0.811, 6.047, 8.473], [7.326, 1.817, 5.508], [2.09, 8.701, 14.556], [5.168, 0.228, 12.213], [5.322, 1.514, 11.299], [6.391, 1.669, 15.396], [1.43, 6.865, 7.221], [5.846, 3.742, 13.188], [1.761, 5.754, 6.07], [8.307, 4.897, 11.697], [0.716, 4.002, 10.19], [8.563, 4.352, 5.237], [7.728, 1.474, 16.216], [5.712, 1.647, 7.621], [0.773, 8.56, 9.47], [5.797, 2.002, 6.05], [1.281, 7.289, 14.379], [2.737, 7.598, 7.851], [9.898, 2.016, 5.542], [8.175, 3.017, 22.003], [9.649, 10.016, 23.387], [8.444, 7.74, 15.546], [9.65, 3.016, 23.387], [1.811, 8.266, 22.284], [4.018, 9.726, 18.751], [0.445, 4.764, 23.755], [2.924, 6.516, 22.0], [7.055, 9.904, 18.154], [5.646, 6.518, 21.806], [8.504, 1.268, 23.816], [3.252, 4.766, 23.814], [8.173, 6.52, 22.004], [1.88, 9.199, 16.088], [6.042, 3.077, 19.639], [0.477, 0.25, 16.36], [0.444, 8.267, 23.758], [6.475, 8.276, 20.207], [5.644, 10.017, 21.806], [5.755, 10.106, 19.648], [1.401, 6.298, 17.942], [0.075, 6.375, 19.494], [0.398, 3.016, 21.799], [5.693, 1.266, 23.763], [2.927, 3.017, 21.999], [8.504, 8.269, 23.816], [4.398, 3.015, 23.39], [4.654, 1.607, 19.397], [7.062, 1.268, 22.291], [3.251, 1.267, 23.813], [0.675, 1.994, 12.178], [1.39, 10.165, 18.238], [7.063, 4.768, 22.29], [9.508, 9.993, 17.528], [5.718, 6.498, 19.602], [0.063, 9.77, 19.714], [0.395, 10.015, 21.8], [6.781, 4.878, 20.223], [0.396, 6.517, 21.801], [8.505, 4.769, 23.815], [8.18, 8.021, 17.519], [7.06, 8.268, 22.293], [1.814, 4.765, 22.284], [1.653, 1.159, 20.245], [2.783, 4.904, 18.404], [2.9, 1.051, 18.685], [9.609, 1.092, 19.814], [4.395, 10.016, 23.39], [1.441, 8.192, 20.041], [3.492, 1.823, 14.334], [2.1, 2.986, 18.582], [8.91, 4.315, 17.232], [1.812, 1.267, 22.284], [9.649, 6.517, 23.387], [9.22, 6.286, 17.789], [5.693, 4.766, 23.76], [3.802, 6.608, 19.165], [4.396, 6.515, 23.39], [5.648, 3.016, 21.806], [8.276, 1.12, 18.173], [10.165, 9.584, 14.864], [6.482, 6.968, 17.83], [3.251, 8.266, 23.812], [3.163, 3.932, 16.293], [0.444, 1.268, 23.755], [7.001, 1.231, 20.115], [9.763, 4.456, 19.294], [9.387, 8.156, 19.416], [0.321, 2.79, 19.596], [2.923, 10.017, 22.0], [8.173, 10.018, 22.003], [5.692, 8.266, 23.765], [10.426, 0.191, 13.152], [3.898, 6.332, 16.239], [4.943, 4.613, 14.255], [9.907, 8.792, 12.478], [8.925, 10.334, 9.712], [1.669, 4.9, 20.141], [0.092, 3.46, 13.911], [1.942, 9.98, 13.517], [0.179, 1.567, 14.77], [7.518, 3.034, 18.333], [5.316, 4.871, 16.414], [9.856, 4.368, 15.491], [10.029, 2.29, 17.627], [1.164, 6.526, 11.572], [3.076, 5.808, 14.311], [5.178, 2.504, 16.257], [9.657, 7.563, 14.002], [1.766, 4.458, 13.876], [4.141, 10.446, 13.854], [9.943, 7.438, 10.605], [7.222, 4.752, 16.277], [2.652, 1.293, 16.658], [2.671, 8.169, 18.014]]}, "structure_after_r2SCAN": {"cell_angstrom": [10.5, 10.5, 29.0], "elements": "O O O Si O Si Si Si Si O O O Si O O Si O O Si O Si O O Si O Si O Si O Si O O O O O Si O O Si O Si O O O O O O Si O O O O O O O Si O Si Si Si Si O Si O O O O O Si O O O O Hf O Hf Hf O O O O O O O O O Hf Hf O O O Hf O Hf O O O O Hf O Hf O O O Hf O Hf Hf O O O O Hf Hf Hf O Hf Hf O Hf O O O Hf Hf Hf O O O Hf O Hf O O O O O O O O Hf O O O Zr O O O O O Zr O O O Zr O O O Zr O Zr O Zr Y O O Y", "tags": "10100111100101111100001100001000111111010101001000010001111010110101010022122122122221112121112222212211211121221221111211112212122111212111122211111111111111111111111", "positions_angstrom": [[2.991, 5.317, 9.976], [8.64, 5.703, 7.464], [3.197, 7.877, 10.478], [5.654, 4.928, 6.654], [6.681, 10.021, 8.764], [5.885, 0.855, 8.952], [3.508, 2.077, 15.638], [2.745, 6.45, 11.152], [1.692, 4.801, 9.191], [6.353, 4.644, 8.101], [8.553, 8.902, 7.346], [4.753, 3.972, 18.239], [1.719, 0.686, 8.445], [6.565, 2.344, 13.887], [3.682, 8.222, 14.219], [8.467, 1.012, 10.648], [4.565, 1.141, 9.833], [9.286, 3.713, 12.382], [2.967, 1.622, 5.876], [2.766, 3.223, 5.565], [8.082, 9.222, 8.843], [2.188, 3.916, 7.934], [8.632, 0.625, 12.174], [0.381, 2.469, 10.59], [8.873, 7.211, 5.317], [7.969, 4.474, 8.311], [9.904, 9.843, 5.305], [2.728, 4.519, 6.519], [8.794, 6.2, 12.241], [0.227, 0.651, 5.846], [0.451, 7.987, 6.686], [4.494, 1.259, 5.383], [6.799, 4.487, 12.245], [8.04, 7.9, 9.68], [8.298, 4.744, 9.953], [2.324, 8.462, 9.232], [9.33, 2.271, 10.173], [5.625, -0.029, 14.875], [8.563, 2.838, 5.923], [1.349, 1.591, 9.676], [8.208, 5.837, 5.893], [6.829, 1.49, 10.349], [2.876, 1.287, 7.47], [4.932, 2.811, 11.945], [8.455, 3.114, 7.537], [5.592, 3.574, 5.789], [3.66, 6.112, 12.435], [9.53, 8.482, 6.132], [0.432, 0.506, 7.462], [6.58, 5.996, 5.846], [1.726, 0.815, 5.184], [2.666, 9.997, 8.987], [4.114, 5.325, 6.78], [0.811, 6.047, 8.473], [7.326, 1.817, 5.508], [2.077, 8.427, 14.33], [5.232, 0.096, 12.092], [5.29, 1.432, 11.248], [6.35, 1.385, 15.204], [1.43, 6.865, 7.221], [5.815, 3.566, 13.115], [1.761, 5.754, 6.07], [8.288, 4.755, 11.671], [0.706, 4.0, 10.186], [8.563, 4.352, 5.237], [7.705, 1.141, 15.992], [5.712, 1.647, 7.621], [0.75, 8.502, 9.492], [5.797, 2.002, 6.05], [1.246, 7.022, 14.172], [2.737, 7.598, 7.851], [9.898, 2.016, 5.542], [7.994, 2.497, 21.73], [9.468, 9.496, 23.114], [8.423, 7.368, 15.402], [9.47, 2.496, 23.114], [1.631, 7.746, 22.011], [3.868, 9.213, 18.491], [0.264, 4.244, 23.482], [2.744, 5.996, 21.727], [6.885, 9.415, 17.864], [5.465, 5.998, 21.533], [8.323, 0.747, 23.543], [3.072, 4.246, 23.541], [7.992, 5.999, 21.731], [1.772, 8.9, 15.84], [5.902, 2.578, 19.372], [0.319, -0.09, 16.173], [0.263, 7.746, 23.485], [6.347, 7.75, 19.892], [5.464, 9.496, 21.534], [5.594, 9.595, 19.375], [1.202, 5.827, 17.697], [-0.093, 5.898, 19.259], [0.217, 2.495, 21.526], [5.512, 0.745, 23.49], [2.746, 2.496, 21.726], [8.323, 7.748, 23.543], [4.218, 2.495, 23.117], [4.542, 1.093, 19.113], [6.881, 0.747, 22.018], [3.07, 0.747, 23.54], [0.646, 1.838, 12.07], [1.263, 9.716, 17.982], [6.883, 4.247, 22.017], [9.366, 9.507, 17.308], [5.517, 5.979, 19.369], [-0.066, 9.294, 19.442], [0.215, 9.495, 21.528], [6.63, 4.377, 19.965], [0.215, 5.996, 21.528], [8.324, 4.248, 23.542], [8.02, 7.563, 17.323], [6.879, 7.747, 22.02], [1.633, 4.244, 22.011], [1.513, 0.661, 19.982], [2.619, 4.452, 18.114], [2.783, 0.563, 18.422], [9.457, 0.606, 19.579], [4.215, 9.495, 23.118], [1.269, 7.692, 19.778], [3.484, 1.551, 14.114], [2.003, 2.506, 18.338], [8.786, 3.834, 17.044], [1.632, 0.746, 22.011], [9.468, 5.996, 23.114], [8.972, 5.795, 17.641], [5.512, 4.245, 23.487], [3.611, 6.13, 18.957], [4.216, 5.994, 23.117], [5.467, 2.495, 21.533], [8.138, 0.612, 17.956], [10.032, 9.318, 14.624], [6.244, 6.389, 17.508], [3.07, 7.746, 23.539], [3.074, 3.579, 16.089], [0.263, 0.747, 23.482], [6.848, 0.708, 19.85], [9.63, 3.942, 19.049], [9.224, 7.696, 19.174], [0.222, 2.3, 19.339], [2.743, 9.496, 21.727], [7.992, 9.497, 21.73], [5.511, 7.746, 23.492], [10.414, -0.061, 12.928], [3.657, 6.041, 16.144], [4.922, 4.426, 14.185], [9.878, 8.592, 12.249], [8.934, 10.374, 9.624], [1.495, 4.388, 19.877], [0.094, 3.159, 13.813], [1.914, 9.684, 13.281], [0.197, 1.245, 14.592], [7.414, 2.538, 18.13], [5.304, 4.674, 16.314], [9.922, 3.978, 15.456], [9.967, 1.727, 17.388], [1.186, 6.425, 11.476], [3.003, 5.529, 14.182], [5.145, 2.195, 16.078], [9.637, 7.376, 13.813], [1.746, 4.172, 13.674], [4.126, 10.173, 13.656], [9.931, 7.148, 10.394], [7.153, 4.284, 16.02], [2.689, 0.9, 16.421], [2.535, 7.674, 17.688]]}, "run_times": ["melt and quench of 2 cells with the learned potential PET-MAD, 64 runs (167 atoms): 2,131 to 6,857 s each on 4 vCPUs (AMD EPYC, Intel Xeon).", "r²SCAN relaxation, 127 runs (167 atoms): 118 to 1,053 s each on 16 vCPUs (AMD EPYC, Intel Xeon).", "HSE06 single point, 4 runs (167 atoms): 379 to 1,100 s each on 16 vCPUs (AMD EPYC)."]}